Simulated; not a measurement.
{"formula": "Cs4Mg3H10", "space_group": "Cmce", "property": "refractive index and optical absorption", "method": {"name": "r²SCAN by independent particles, moved to HSE06's gap, without excitons, local fields, phonons or spin–orbit coupling", "program": "dft", "known_error": "In our tests on 54 crystals with direct gaps over 1.2 eV, it missed the refractive index measured below the gap by 3% on average, while Abbe numbers were about a quarter too high, and absorption near the edge was often only half the measured."}, "notes": ["Coordinates of k are in the reciprocal axes of the conventional cell.", "The remaining notes are on the crystal's structure and ground state.", "The measured crystal that matches it was made under high pressure, and may be only metastable at normal pressure.", "The gap in r²SCAN is typically 20 to 30% too narrow, by our tests."], "values": {"refractive_index_at_long_wavelengths": 1.78, "electronic_permittivity": 3.15, "refractive_index_at_589_nm": 1.82, "refractive_index_at_589_nm_by_polarisation": {"along a": 1.83, "along b": 1.82, "along c": 1.82}, "birefringence_at_long_wavelengths": 0.01, "birefringence_at_589_nm": 0.01, "abbe_number": 24, "onset_of_direct_absorption_at_1_per_μm_eV": 4.56, "onset_above_band_gap_eV": 0.29, "onset_of_direct_absorption_at_10_per_μm_eV": 5.04, "direct_absorption_at_589_nm_per_μm": 0, "efficiency_of_an_ideal_solar_cell_0.5_μm_thick_by_direct_absorption_percent": 0.0}, "structure": {"cell": {"a": 6.236, "b": 14.729, "c": 13.708}, "sites": [["Cs", "8f", 0, 0.0464, 0.3609], ["Cs", "8f", 0, 0.2459, 0.1056], ["Mg", "4a", 0, 0, 0], ["Mg", "8f", 0, 0.1168, 0.8441], ["H", "8e", 0.25, 0.3918, 0.25], ["H", "8f", 0, 0.0235, 0.1416], ["H", "8f", 0, 0.2448, 0.8535], ["H", "16g", 0.2056, 0.0945, 0.9603]], "relaxed_in": "r²SCAN", "starting_structure": "a calculated one from the Materials Project"}, "ground_state": {"method": "r²SCAN", "program": "dft", "energy_above_hull_meV_per_atom": 0, "magnetic_order": "none"}, "notes_on_the_results": {"notes": ["Every transition is moved up by 0.51 eV, which makes the least direct gap 4.41 eV, as in HSE06. The band gap in HSE06 is 4.27 eV, and without phonons nothing is absorbed between the two.", "The transition across r²SCAN's least direct gap, at a point near k = (0.4, 0, 0), is forbidden or nearly so: its Kane energy 2|p|²/m is under 0.01 eV. The first transition at that point whose mean Kane energy is 1 eV or more lies 0.78 eV higher.", "Some polarisation reaches 1 per μm at 4.53 eV, and at 4.66 eV all of them do, a spread of 0.13 eV. By axis, it is first reached at 4.66 eV along a, 4.53 eV along b and 4.57 eV along c.", "Up to 11 eV, the mean ε₂, smoothed, has a peak of 5.8 at 6.5 eV.", "The onsets share the error of HSE06's gap. In our tests on crystals other than halides to which it gave 4 to 6 eV, HSE06 missed 14 measured band gaps by 0.4 eV on average, nearly always too narrow, and 28 edges of absorption by as much, either way."]}, "run_times": {"this_property": ["HSE06 single point with band energies (34 atoms, 12 k-points, bands at 6 k-points): 36 s on 16 vCPUs (AMD EPYC).", "r²SCAN single point with independent-particle optics, 2 runs (34 atoms, 24 k-points): 26 s (1 k-point for the optics, 66 empty bands) and 12 min (123 empty bands) on 4 vCPUs (AMD EPYC).", "Together these used 60 vCPU-minutes."]}}